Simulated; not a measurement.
{"formula": "Sr3FeTa2O9", "space_group": "C2/m", "property": "magnetic ordering temperature, exchange couplings and magnons", "method": {"name": "r²SCAN+U (U = 2.5 eV on Fe) fit to collinear orders' energies, with a classical Monte Carlo", "program": "The DFT code and UppASD 6.0.2", "known_error": "On oxides and fluorides with a U it was mostly too low, and came within a quarter of the measured ordering temperature for 7 of 9 in our first test but only 1 of 11 in a second, where it gave 0.1 to 2 times the measured one, and it was far too high for a ferromagnetic iodide."}, "notes": ["These values belong to the calculated collinear order, which may well not be the real one, and another order would have others.", "The couplings are from the energies of collinear orders, with the relaxed crystal held. 17 runs were made, in cells of up to 60 atoms. The k-meshes have 12 to 24 points.", "The Curie–Weiss temperature is much rougher than an ordering temperature, and can have the wrong sign where couplings compete.", "A coupling's neighbours are the number of such pairs that an atom of its first site has, on average.", "With the same couplings, quantum spins S would have mean-field and Curie–Weiss temperatures (S + 1)/S times as large as these classical ones.", "With a U the couplings and magnons may still be too strong. Classical spins order too low, which can hide that in the temperature.", "The values leave out spin–orbit coupling.", "The remaining notes are on the crystal's structure and ground state.", "In our tests on oxides, the gap in r²SCAN with a U missed measured ones by 0.5 eV on average, and was about as often too wide as too narrow.", "r²SCAN+U can choose the wrong magnetic order, or give one to a crystal that really has none.", "With a U, an order of the d orbitals can distort a crystal far more than it really does."], "caution": "Some of these results are doubtful; see the notes after them.", "structure": {"cell": {"a": 9.892, "b": 5.64, "c": 7.03, "beta": 90.3}, "sites": [["Sr", "2a", 0, 0, 0], ["Sr", "4i", 0.3353, 0, 0.6606], ["Fe", "2c", 0, 0, 0.5], ["Ta", "4i", 0.3347, 0, 0.1755], ["O", "2b", 0, 0.5, 0], ["O", "4e", 0.25, 0.25, 0], ["O", "4i", 0.1771, 0, 0.3313], ["O", "8j", 0.0804, 0.2533, 0.68]], "relaxed_in": "r²SCAN+U (U = 2.5 eV on Fe)", "starting_structure": "a calculated one from the Alexandria database"}, "values": {"neel_temperature_K": 0.51, "mean_field_temperature_K": 6.2, "curie_weiss_temperature_K": -7.9, "model_keeps_the_order": null, "magnon_bandwidth_meV": null, "mean_spins_with_what_they_induce_μB": {"Fe": 4.0}, "chief_couplings": [{"pair": "Fe–Fe", "distance_Å": 5.64, "neighbours": 2, "spins": "opposed", "J_meV": -0.8}, {"pair": "Fe–Fe", "distance_Å": 9.03, "neighbours": 2, "spins": "opposed", "J_meV": -0.12}, {"pair": "Fe–Fe", "distance_Å": 9.03, "neighbours": 2, "spins": "parallel", "J_meV": -0.11}]}, "ground_state": {"method": "r²SCAN+U", "program": "dft", "energy_above_hull_meV_per_atom": 5, "magnetic_order": "antiferromagnetic"}, "notes_on_the_results": {"notes": ["They are fitted to E = −Σ J e·e over pairs of unit vectors, so a positive J favours parallel spins. There are 7 couplings, out to 9.0 Å, which take in those of longer bonds. Of the couplings, 4 are too small to tell from none, and taken as none. The fit has no separate term for one bond within that reach, at 9.01 Å, so its coupling is either missing or taken in by others. The fit misses the energies by 0.11 meV per spin, where those energies span 2.0 meV per spin. So large a misfit could hide weak couplings that matter, so the results are rough.", "All of one atom's couplings add up to: Fe +1.60 meV. In such a sum each counts as positive where it favours this order. In the model, parallel spins lie 1.8 meV per spin above this order, with the structure held.", "Cooled in UppASD, the model ends in a spiral or canted state, under 0.01 meV per spin below this order. That gain is 0.6% of the cooled state's energy. In that state the Fe–Fe pairs at 9.03 Å that are parallel in this order have a mean cosine of +0.24, and the Fe–Fe pairs at 9.03 Å that are opposed in this order have a mean cosine of −0.37. The gain is under twice what the fit misses its own energies by, so it doesn't show which state is really lower.", "In a classical Monte Carlo (UppASD) the cooled state orders at 0.51 K, against 6.2 K in mean field. That state isn't the collinear order that was calculated, but is nearly level with it and has no net moment either, so its temperatures are taken for the crystal's. In one direction its order has next to no stiffness, since its layers or chains are hardly coupled or since couplings cancel, and a lone layer or chain of such spins never quite orders. So the Monte Carlo's figure is only an estimate: the temperature at which the order spreads across the finite sample that was simulated, or across one of its layers. Whether and where the real crystal orders would depend on its anisotropy and on quantum fluctuations, which are left out.", "The remaining notes are on the crystal's structure and ground state.", "The crystal's relaxation began in space group P-3m1 with 15 atoms in the primitive cell, and didn't keep that symmetry.", "The lowest calculated mixture of competing phases rests on the fitted energy of Fe, with which that metal's compounds are usually off by 0.1 eV for each of its atoms, and seldom by over 0.3. Alloys and other metal-rich compounds of Fe are left out in r²SCAN+U, and one of them might lower the mixture."]}, "run_times": {"this_property": ["r²SCAN+U single point, 17 runs (spin-polarised): from 16 s (30 atoms, 24 k-points) to 57 s (60 atoms, 16 k-points) on 16 vCPUs (AMD EPYC), summing to 10 min.", "UppASD, classical Heisenberg Monte Carlo temperature scan with the model's ground state, 2 runs (2 spins and 6 couplings per cell, supercells of some thousands of spins): 4.9 to 30 min each on 16 vCPUs (AMD EPYC).", "Together these used 12 vCPU-hours."]}}